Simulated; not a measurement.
{"formula": "CaNi2Si2", "space_group": "I4/mmm", "property": "phonon-limited electrical resistivity", "method": {"name": "Harmonic phonons and their coupling to the electrons by linear response in r²SCAN, without spin–orbit coupling, and then the Boltzmann equation, whose result our own script scales to the converged plasma energy", "program": "dft", "known_error": "In our tests it gave 0.35 to 1.6 times the measured resistivities of 37 compounds, and typically 0.85 times."}, "notes": ["The mesh of phonons stands for a supercell 11 Å wide. The electrons' smearing of 0.4 eV, with which the phonons were calculated, can hide a weak charge-density wave. For the sums over the Fermi surface, the phonons and their coupling were interpolated onto a much denser mesh.", "The resistivity that is given without an axis is the inverse of the conductivity's mean over directions, the mean free path is a mean too, and the plasma energy a root mean square.", "Spin fluctuations are left out, and if they are strong here they would add to the resistivity.", "In our tests on 20 superconductors, λ in r²SCAN was typically 1.5 times the value inferred from experiment."], "caution": "Some of these results are doubtful; see the notes after them.", "structure": {"cell": {"a": 3.96, "c": 9.65}, "sites": [["Ca", "2a", 0, 0, 0], ["Ni", "4d", 0, 0.5, 0.25], ["Si", "4e", 0, 0, 0.369]], "relaxed_in": "r²SCAN", "starting_structure": "a calculated one from the Materials Project"}, "values": {"resistivity_300K_microohm_cm": 13, "resistivity_by_axis_300K_microohm_cm": {"a": 14, "c": 12}, "resistivity_rise_300K_percent_per_K": 0.38, "resistivity_77K_microohm_cm": 1.7, "resistivity_of_8nm_wire_along_best_of_three_axes_300K_microohm_cm": 22, "current_weighted_mean_free_path_300K_nm": 7.9, "drude_lifetime_300K_fs": 12, "electronic_thermal_conductivity_by_wiedemann_franz_300K_W_per_m_K": 56, "plasma_energy_eV": 5.5, "plasma_energy_by_axis_eV": {"a": 5.5, "c": 5.5}, "root_mean_square_fermi_speed_1e6_m_per_s": 0.57, "states_of_both_spins_at_fermi_level_per_eV_per_atom": 0.54, "electron_phonon_coupling_lambda": 0.34, "transport_electron_phonon_coupling": 0.37, "phonon_energy_below_which_half_of_the_transport_coupling_lies_meV": 18, "phonon_energy_below_which_half_of_the_resistivity_at_77K_lies_meV": 16}, "ground_state": {"method": "r²SCAN", "program": "dft", "energy_above_hull_meV_per_atom": 0, "magnetic_order": "none"}, "notes_on_the_results": {"notes": ["In μΩ cm, the resistivity is 1207 times the transport coupling, λ_tr, over the square of the plasma energy in eV, times 0.93 for how fully 300 K excites the phonons, and times 0.95 for the rest: the current favours the states that scatter least, and the bands change within kT of the Fermi level. The rise with temperature and the value at 77 K are by Ziman's formula, which at 77 K lay 10 to 80% above the full Boltzmann equation in our tests.", "The wire is a square one along c, the best of three directions at right angles, whose walls scatter every electron diffusely. Wires in other directions may differ: in our two tests on cubic metals, they gave up to 7% more in NiAl, and about twice as much in ReO₃.", "The mean free path isn't scaled to the converged plasma energy, and its convergence with the mesh for the Fermi surface wasn't checked. With an eighth of the points on the mesh for the Fermi surface, the resistivity comes out 2% lower, and changes by up to 2% along single directions, and the wire's differs by 3%. The full mesh's density of states is within 3% of the converged one. The phonons' own mesh wasn't refined. At q = (0.5, 0, 0.5) in the reciprocal axes of the cell that is given, where a distortion would double the primitive cell, the phonons are merely interpolated, so an instability there could be missed."]}, "run_times": {"this_property": ["r²SCAN single point, 2 runs (5 atoms): 4 s (128 k-points) and 8 s (1,125 k-points) on 4 vCPUs (AMD EPYC).", "r²SCAN relaxation (5 atoms, 512 k-points, 4 steps): 8 s on 4 vCPUs (AMD EPYC).", "r²SCAN DFPT electron–phonon coupling with its ground state, Boltzmann resistivity and Eliashberg equations (5 atoms, 432 k-points, 16-point q-mesh, 8,192-point fine k- and q-mesh): 36 min on 16 vCPUs (AMD EPYC).", "Together these used 9.5 vCPU-hours."]}}